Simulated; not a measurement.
{"formula": "Ba2Ag3GaGe4", "space_group": "P-4m2", "property": "optical response and colour of a metal", "method": {"name": "r²SCAN", "program": "dft", "known_error": "In our tests on 21 metals, its reflectance near 633 nm missed the measured one by 4 percentage points in the median, but by 19 to 28 in copper, TiN and AuAl₂, and in an earlier test by 38 in VN."}, "notes": ["The spectrum is that of independent particles, without local fields or spin–orbit coupling. The free electrons' damping isn't calculated, but taken as 0.1 eV. The transitions between bands are smeared by 0.1 eV, and their lifetimes, which would smooth peaks and dips, are left out.", "A reflectance is a flat surface's at normal incidence, and the colour is that of its mirror reflection in daylight. They and ε are means over polarisations. The film is free-standing and has that mean ε, and the sunlight is AM1.5G. The sphere is far smaller than the wavelength, and a value for a range is a mean over photon energy.", "r²SCAN puts the filled d bands of Ag too high, so any transitions from them begin too low, in a true metal by some tenths of an eV.", "The lowest plasmon is taken as the first energy at which ε₁ rises through zero with an ε₂ under 2, or under 5 if that zero is sharp. The strongest peak of energy loss can lie far higher. Over 8 eV ε₁ often grazes zero, so the plasmon can be many eV wide, and another zero could have counted. Its energy hasn't been tested against measurement."], "structure": {"cell": {"a": 4.556, "c": 11.07}, "sites": [["Ba", "2g", 0, 0.5, 0.2486], ["Ag", "1a", 0, 0, 0], ["Ag", "2g", 0, 0.5, 0.6281], ["Ga", "1b", 0.5, 0.5, 0], ["Ge", "1c", 0.5, 0.5, 0.5], ["Ge", "1d", 0, 0, 0.5], ["Ge", "2g", 0, 0.5, 0.8693]], "relaxed_in": "r²SCAN", "starting_structure": "a calculated one from the Alexandria database"}, "values": {"unscreened_plasma_energy_of_free_electrons_eV": 4.2, "least_unscreened_plasma_energy_over_polarisations_eV": 2.43, "polarisation_of_plasmon_and_onset": "across c", "lowest_plasmon_eV": 11.98, "interband_onset_eV": null, "reflectance_percent": {"450 nm": 48, "550 nm": 49, "633 nm": 46, "650 nm": 47}, "permittivity_at_633_nm": {"ε1": 0.75, "ε2": 12}, "interband_ε2": {"0.5 eV": 70, "0.75 eV": 36, "1 eV": 22, "1.25 eV": 14, "1.5 eV": 13, "2 eV": 12, "3 eV": 12, "5 eV": 6.2}, "colour_CIELAB": {"L*": 75, "a*": -2, "b*": 1, "C*": 2}, "sunlight_absorbed_by_an_opaque_piece_percent": 42, "daylight_through_a_10_nm_film_percent": 32, "width_of_hyperbolic_range_eV": 0.0, "absorption_of_a_small_sphere_in_water_um2_per_um3": {"400 to 700 nm": 19, "700 to 1350 nm": 7.8}, "mean_interband_ε2_from_800_to_2500_nm": 26}, "ground_state": {"method": "r²SCAN", "program": "dft", "energy_above_hull_meV_per_atom": 71, "magnetic_order": "none"}, "notes_on_the_results": {"notes": ["The free electrons' plasma energy is 4.20 eV (4.8 across c and 2.4 along c). The plasmon is given for light polarised across c, where the crystal conducts best. With the transitions between bands, the lowest plasmon lies at 11.98 eV, where that polarisation's ε₁ rises through zero and ε₂, with the free electrons' part, is 0.75.", "For light polarised across c, the ε₂ of the transitions between bands is already over 1 at 0.3 eV, the lowest energy that is looked at, so no onset is given. A clear window, in which it stays under 1 just above the plasmon, is looked for only where the plasmon lies under 5 eV.", "At 633 nm, by axis, ε is −2.8 + 12i across c and 7.8 + 10i along c. Depending on the polarisation, it reflects 51% across c and 37% along c, a contrast of 14 points.", "The absorption of a small sphere of it in water has no strong, clear peak between 0.5 and 5 eV, but rises to 85 μm² per μm³ by 5 eV. The sphere's plasmon needs ε₁ near −3.5 and a small ε₂.", "From 1.52 eV to 4.09 eV, ε₁ is negative for one polarisation and positive for another. But to count as hyperbolic it has to be larger in size than ε₂ in both, and no such range is 0.05 eV wide. Within that stretch it comes nearest at 1.76 eV, where ε is −6.7 + 14i across c and 5.0 + 8.8i along c."]}, "run_times": {"this_property": ["r²SCAN single point with independent-particle optics (10 atoms, 256 k-points, 128-point k-mesh for the optics, 149 bands, k·p interpolation between the k-points): 3.3 min on 4 vCPUs (Intel Xeon)."]}}